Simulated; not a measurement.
{"formula": "Hf2N2Se", "space_group": "P6_3/mmc", "property": "Seebeck coefficient against doping and temperature", "of": {"carriers": "holes"}, "method": {"name": "Boltzmann equation at a constant relaxation time, on r²SCAN's bands with spin–orbit coupling", "program": "Our DFT code and BoltzTraP2 26.3.1", "known_error": "In our tests on 18 doped crystals with gaps under 1 eV in r²SCAN, it missed 76 measured coefficients by 24 μV/K in the median, and nine in ten by under 100. Our checks add no k-points between the lines that a note describes, so a value can occasionally be off by several times what they show, above all where many bands cross near an edge, as in a supercell."}, "notes": ["Each mass is that of one parabolic band with as many holes and the same conductivity or Seebeck coefficient. Those are of the holes alone, and count the undoped crystal's own among them.", "The values without an axis are for grains of all orientations side by side.", "While one sign of carrier conducts, the coefficient depends on how the relaxation time changes with energy, and not on its length. The second set of values has scattering in proportion to the density of states, which in doped crystals missed measurements by more, nearly always falling short, and sometimes had the wrong sign.", "Doping only moves the Fermi level in the static crystal's bands, which is crude at 10²¹ per cm³. Phonon drag and polarons are left out, and whether the crystal can be so doped or so heated isn't calculated."], "caution": "Some of these results are doubtful; see the notes after them.", "values": {"net_doping_per_cm3": [1e+18, 1e+19, 1e+20, 1e+21], "seebeck_coefficient_microvolt_per_K": {"300 K": [412, 227, 102, 37], "600 K": [542, 348, 178, 69], "900 K": [510, 419, 236, 99]}, "seebeck_coefficient_with_scattering_by_density_of_states_microvolt_per_K": {"300 K": [339, 149, 36, 17], "600 K": [443, 249, 89, 26], "900 K": [419, 318, 141, 39]}, "seebeck_coefficient_by_axis_microvolt_per_K": {"a": {"300 K": [430, 246, 114, 41], "600 K": [567, 372, 198, 77], "900 K": [513, 443, 257, 108]}, "c": {"300 K": [392, 203, 77, 2], "600 K": [498, 303, 129, 4], "900 K": [503, 357, 170, 23]}}, "conductivity_over_relaxation_time_1e18_per_ohm_m_s": {"300 K": [0.057, 0.55, 4.6, 29], "600 K": [0.046, 0.45, 4.1, 28], "900 K": [0.044, 0.39, 3.6, 27]}, "conductivity_over_relaxation_time_by_axis_1e18_per_ohm_m_s": {"a": {"300 K": [0.046, 0.46, 4.5, 39], "600 K": [0.044, 0.44, 4.3, 38], "900 K": [0.048, 0.42, 4.1, 37]}, "c": {"300 K": [0.08, 0.75, 4.6, 9.0], "600 K": [0.05, 0.48, 3.6, 9.1], "900 K": [0.036, 0.32, 2.7, 8.7]}}, "undoped_seebeck_coefficient_microvolt_per_K": {"600 K": -124, "900 K": -122}, "undoped_seebeck_coefficient_with_scattering_by_density_of_states_microvolt_per_K": {"600 K": -23, "900 K": -134}, "undoped_seebeck_coefficient_by_axis_microvolt_per_K": {"a": {"600 K": -249, "900 K": -181}, "c": {"600 K": 251, "900 K": 122}}, "undoped_conductivity_over_relaxation_time_1e18_per_ohm_m_s": {"600 K": 0.00063, "900 K": 0.023}, "undoped_conductivity_over_relaxation_time_by_axis_1e18_per_ohm_m_s": {"a": {"600 K": 0.00071, "900 K": 0.028}, "c": {"600 K": 0.00047, "900 K": 0.013}}, "undoped_carriers_of_each_sign_per_cm3": {"600 K": 6000000000000000.0, "900 K": 2.4e+17}, "fermi_level_below_the_valence_band_top_eV": {"300 K": [-0.06, 0.01, 0.12, 0.35], "600 K": [-0.18, -0.06, 0.08, 0.34], "900 K": [-0.34, -0.16, 0.03, 0.32]}, "conductivity_mass_in_electron_masses": {"300 K": [0.49, 0.51, 0.62, 0.98], "600 K": [0.61, 0.62, 0.69, 0.99], "900 K": [0.72, 0.73, 0.78, 1.0]}, "seebeck_mass_in_electron_masses": {"300 K": [0.53, 0.56, 0.79, 1.2], "600 K": [0.73, 0.74, 0.85, 1.2], "900 K": [0.87, 0.88, 0.94, 1.2]}, "highest_power_factor_over_relaxation_time_1e10_W_per_m_K2_s": {"300 K": 4.7, "600 K": 14, "900 K": 27}, "doping_at_that_power_factor_per_cm3": {"300 K": 1e+20, "600 K": 3e+20, "900 K": 7e+20}, "seebeck_coefficient_at_that_power_factor_microvolt_per_K": {"300 K": 95, "600 K": 118, "900 K": 119}, "with_a_coefficient_of_at_least_100_microvolt_per_K": {"highest_power_factor_over_relaxation_time_1e10_W_per_m_K2_s": {"300 K": 4.7}, "doping_at_that_power_factor_per_cm3": {"300 K": 1e+20}, "seebeck_coefficient_at_that_power_factor_microvolt_per_K": {"300 K": 100}}, "gap_of_these_bands_eV": 0.91}, "structure": {"cell": {"a": 3.616, "c": 13.185}, "sites": [["Hf", "4f", "1/3", "2/3", 0.0981], ["N", "4f", "1/3", "2/3", 0.5659], ["Se", "2b", 0, 0, 0.25]], "relaxed_in": "r²SCAN", "starting_structure": "a calculated one from the Open Quantum Materials Database"}, "ground_state": {"method": "r²SCAN", "program": "our DFT code", "energy_above_hull_meV_per_atom": 0, "magnetic_order": "none"}, "notes_on_the_results": {"notes": ["The undoped crystal's own electrons and holes change the coefficient by 10 μV/K or more up to 10¹⁸ per cm³ at 900 K, and the second set's often at heavier doping and lower temperature too. Those values hang on the gap, and on giving electrons and holes the same relaxation time. r²SCAN usually makes a gap too narrow. HSE06 gives these bands a gap of 1.42 eV.", "The bands have a gap of 0.91 eV, against a gap of 0.95 eV without spin–orbit coupling.", "The sums count the calculated bands' states within 1.2 eV of the band edges, with BoltzTraP2's limit on the Fermi function's argument (fd._FD_XMAX) set to 60. For the second set, our script finds the mean squared velocity at each energy in bins of 0.005 meV, on up to eight randomly shifted k-meshes.", "BoltzTraP2 interpolated the bands from 170 k-points that symmetry leaves distinct, and misses further points near the edges by about 1 meV. The crystal's lattice planes lie up to 13.2 Å apart, so each k-point near a band edge was put on a line of 12 across the zone, at right angles to those planes. As a check, the sums were repeated with lines of half as many, and with a Fourier series that is smoother from one line to the next, each time with other random shifts. That changes the given tables of Seebeck coefficients and conductivities by 4% or less, with a coefficient's size taken as at least 86 μV/K and at most 500.", "The undoped values hang on the gap, and the coefficient above all on the assumption that electrons and holes have the same relaxation time. At 600 K they hold only for a perfect crystal, since a real one's defects can outnumber so few carriers. At 300 K so few carriers cross the gap that they aren't given.", "The highest power factor is sought among the dopings of 10¹⁷ to 10²¹ per cm³ that give the coefficient the carriers' own sign, and leave the Fermi level within 0.5 eV of the gap. At 300 K its coefficient is under 100 μV/K in size, so the carriers' own conduction of heat would leave a poor thermoelectric.", "The remaining notes are on the crystal's structure and ground state.", "An estimate puts this formula's other structure higher. It rests on a stored DFT result in VASP's r²SCAN+rVV10, shifted by a fit to the scale of our DFT code's r²SCAN. Only the shift depends on a structure that a learned potential relaxed.", "At its size, the gap in r²SCAN is typically 20 to 40% too narrow, by our tests, and can be under half the real one."]}, "run_times": {"this_property": ["Our DFT code, r²SCAN+SOC single point with band energies, 3 runs (10 atoms, 98 k-points): from 11 s (bands at 28 k-points) to 19 s (bands at 77 k-points) on 16 vCPUs (AMD EPYC), summing to 41 s.", "Our DFT code, r²SCAN+SOC single point with band energies (10 atoms, 98 k-points, bands at 84 k-points): 68 s on 4 vCPUs (Intel Xeon).", "BoltzTraP2, band interpolation and Boltzmann transport, 3 runs (10 atoms, 9 bands): from 12 s (170 irreducible k-points) to 13 s (134 irreducible k-points) on 4 vCPUs (Intel Xeon), summing to 38 s.", "Together these used 18 vCPU-minutes."]}}